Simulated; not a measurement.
{"material": "amorphous SiO₂/largely crystalline HfO₂ with an oxide layer of 50% Sn and 50% Ti, at 10.9×10¹⁴ cations/cm²", "family": "thinner and thicker dipole layers between amorphous silica and largely crystalline hafnia", "design": {"dopant": "Ti", "codopant": "Sn", "share": 50, "cations": 12}, "added_cations_1e14_per_cm2": {"Sn": 5.44, "Ti": 5.44}, "method": "Learned potentials made this structure. NEP89 quenched the two films, and PET-MAD relaxed them, and then, with every mass set to 25 u, melted the middle of the stack at 5000 K, held it at 3200 K for 4.5 ps, cooled it to 1400 K in 9 ps and then to 100 K, and relaxed it. r²SCAN at 500 eV (PAW, Γ point, dipole correction) then relaxed it for up to 12 steps, towards 0.12 eV/Å. Atoms tagged 0 stayed where the potentials put them, and those tagged 2 moved as one body. The undoped stacks' and crystalline oxides' values were calculated beforehand in the DFT code, with the same PAW files. A threshold shift is the vacuum step of a blank, which is the same stack with a layer of HfO₂, less this stack's. The blank's layer has as many cations as this one. What HSE06 adds to the blank is taken from a blank with eight. No cell was tested for whether bonds still join the silica to the hafnia.", "check_against_measurements": "At this dose the method failed its check. With La, Al and Y, mean shifts from the blank were 0.37 V off, where predicting no shift gives 0.29, though the three came out in the measured order. From the stack with no layer, which wasn't the check's zero, they were 0.20 V off. The measured values were interpolated or scaled from other doses, and the other elements and quantities are unchecked at this one. No measured shift was compared for Sn. Measured with Ti alone, in other stacks: about +0.25 V for 1 nm of its oxide (Maeng et al., Applied Physics Letters 96, 082905, 2010).", "limits": "There is no silicon channel, gate metal or fixed charge, and the layer was put at the interface by hand. The potentials have no explicit long-range electrostatics. PET-MAD's energies favour large dipoles more than r²SCAN's do, so it probably exaggerates differences between layers. The slab's free faces can set its gap. The melt's height is fixed by an assumed volume for each oxide, which the added thickness mostly repeats.", "note": "This is one small glass. Its step scatters from glass to glass by 0.6 to 1.2 V, depending on the layer, so only the mean of many is a prediction. A state's shares are as the DFT code divides it among the atoms, and another division would give other shares.", "zero_of_the_shifts": "The blank only adds HfO₂ to HfO₂, which should shift nothing, yet its vacuum step lies 0.41 ± 0.05 V from that of the stack with no layer, for an unknown cause. So the zero of these shifts is unsure by about that much, and those from the blank were mostly more negative than the measured ones. This layer's mean shift is negative from the blank and positive from the stack with no layer, so the calculation doesn't show which way it moves a threshold.", "threshold_shift_of_all_cells_V": {"mean": -0.137, "standard_error": 0.065, "cells": 120, "mean_from_the_stack_with_no_layer": 0.294}, "r2SCAN": {"vacuum_step_hafnia_less_silica_eV": -1.024, "slab_gap_eV": 1.456, "highest_filled_state_shares": {"O": 0.94, "Si": 0.06, "Hf": 0.0, "Sn": 0.0, "Ti": 0.0}, "lowest_empty_state_shares": {"O": 0.54, "Si": 0.06, "Hf": 0.0, "Sn": 0.38, "Ti": 0.01}, "threshold_shift_V": -0.414, "largest_force_left_eV_per_angstrom": 0.739, "dopants": {"Sn": {"effective_coordination_number": 4.88, "oxygen_bond_angstrom": 2.026, "share_of_its_oxygens_on_Si": 0.36, "share_of_its_oxygens_on_Hf": 0.4}, "Ti": {"effective_coordination_number": 4.56, "oxygen_bond_angstrom": 1.885, "share_of_its_oxygens_on_Si": 0.12, "share_of_its_oxygens_on_Hf": 0.62}}, "Si_O_Si_bridges": 41, "oxygens_on_one_Si": 13, "O_O_bonds": 0}, "structure_from_the_learned_potentials": {"cell_angstrom": [10.5, 10.5, 31.0], "elements": "O Si Si O O Si Si O O Si O O O O O O Si Si O O O O O Si O O O O O Si O O Si Si Si O O O O O Si O Si O O Si O Si O O O O O O Si Si Si O Si O Si O O O O O Si Si Si O O O O O Hf O O O O O Hf O Hf O Hf O O O O Hf O O O O O Hf O Hf Hf O Hf O O Hf Hf O O O O Hf O O Hf O O Hf Hf O Hf Hf O Hf Hf O O O Hf O O O O Hf O Hf O O Hf Hf O O O O O O Sn Ti Sn O O O O O Ti Sn O O O O O O Ti O O Ti O Sn Ti O Sn O O O Ti O O Sn O O O O", "tags": "100010010110110111110011000011111010011100101100100110011100101100100111222212212121221211222221122221211212112212211212111111212112211222111111111111111111111111111111111111111111", "positions_angstrom": [[2.209, 3.757, 11.151], [0.858, 0.258, 6.825], [0.683, 7.931, 6.477], [0.767, 7.976, 8.107], [5.712, 5.289, 13.672], [5.648, 7.048, 6.732], [1.409, 3.101, 6.89], [6.068, 6.461, 11.375], [6.904, 7.275, 5.679], [3.677, 1.159, 13.371], [1.42, 1.369, 10.658], [8.52, 2.298, 8.352], [0.597, 1.232, 18.344], [4.049, 10.161, 13.982], [2.857, 6.079, 8.197], [0.006, 2.515, 12.54], [5.435, 9.421, 13.468], [6.762, 5.597, 14.832], [10.236, 4.471, 10.126], [0.028, 10.342, 12.464], [10.346, 3.455, 6.632], [1.143, 9.414, 5.943], [1.132, 5.357, 13.081], [8.931, 2.778, 12.409], [4.306, 6.373, 6.076], [8.108, 4.556, 7.131], [7.948, 8.412, 7.764], [8.141, 2.042, 5.879], [8.277, 1.98, 13.66], [7.543, 2.517, 9.647], [8.029, 6.481, 14.318], [1.85, 6.265, 10.603], [5.524, 7.883, 10.738], [8.178, 8.204, 6.143], [4.953, 2.361, 10.803], [1.36, 10.481, 8.348], [1.685, 6.778, 5.949], [2.107, 1.232, 13.203], [6.41, 8.932, 9.785], [8.423, 2.254, 10.968], [8.206, 0.493, 6.433], [6.148, 6.028, 7.88], [5.196, 5.282, 12.159], [6.993, 0.261, 7.528], [5.753, 8.273, 14.56], [0.856, 1.184, 12.183], [1.627, 2.932, 8.477], [8.802, 3.104, 6.956], [9.544, 6.739, 11.793], [5.395, 8.51, 7.461], [6.852, 3.969, 9.382], [8.705, 4.442, 12.308], [2.253, 8.604, 9.869], [9.749, 0.4, 6.947], [2.838, 5.842, 6.603], [2.166, 2.65, 9.971], [9.246, 5.486, 10.744], [4.323, 7.309, 9.853], [6.639, 9.308, 8.196], [1.596, 1.596, 6.257], [2.121, 5.226, 11.809], [2.412, 4.269, 6.317], [5.156, 8.815, 12.006], [6.201, 1.661, 10.006], [9.667, 7.594, 5.954], [8.064, 9.692, 5.438], [2.76, 7.066, 9.551], [0.899, 9.18, 9.198], [7.376, 5.182, 8.448], [8.232, 6.045, 9.559], [10.032, 9.335, 9.966], [3.76, 2.39, 9.724], [4.654, 6.518, 23.75], [4.324, 8.267, 25.561], [3.176, 10.018, 25.136], [7.133, 4.768, 25.515], [0.787, 4.703, 21.88], [9.577, 8.271, 25.559], [7.176, 10.021, 23.556], [2.939, 8.734, 17.214], [0.512, 1.268, 24.029], [1.909, 3.49, 16.959], [5.768, 4.767, 24.037], [9.021, 2.903, 19.926], [3.178, 3.018, 25.133], [1.881, 4.773, 25.512], [3.35, 4.914, 21.405], [7.182, 6.512, 23.554], [1.082, 9.705, 19.805], [7.394, 6.397, 21.479], [4.652, 3.018, 23.742], [4.65, 10.021, 23.751], [9.903, 6.522, 23.746], [1.879, 1.268, 25.502], [9.576, 4.773, 25.562], [4.861, 8.461, 20.286], [3.395, 8.318, 21.743], [8.432, 6.518, 25.139], [5.767, 1.27, 24.04], [9.574, 1.264, 25.557], [8.43, 3.019, 25.144], [3.335, 1.406, 21.674], [1.926, 3.022, 23.549], [10.038, 4.739, 20.058], [3.771, 6.99, 17.592], [7.182, 3.019, 23.557], [2.515, 6.039, 16.484], [9.902, 3.022, 23.753], [8.07, 7.692, 17.126], [2.243, 10.038, 21.438], [9.896, 10.018, 23.74], [7.135, 8.268, 25.507], [1.417, 9.829, 17.673], [1.926, 10.015, 23.548], [1.931, 6.518, 23.549], [7.434, 3.016, 21.442], [6.934, 6.347, 18.178], [4.321, 1.273, 25.561], [2.259, 6.58, 21.344], [3.178, 6.517, 25.137], [8.606, 8.138, 21.592], [2.358, 3.264, 21.45], [10.077, 8.158, 20.087], [9.96, 4.627, 17.797], [3.356, 7.171, 19.538], [5.571, 8.114, 17.815], [0.517, 4.772, 24.034], [0.774, 6.427, 19.954], [1.883, 8.27, 25.506], [8.317, 1.682, 16.368], [0.801, 8.272, 21.853], [8.43, 10.017, 25.138], [7.132, 1.272, 25.516], [10.036, 1.189, 20.164], [6.063, 8.293, 21.967], [4.323, 4.764, 25.556], [0.516, 8.272, 24.031], [5.764, 8.269, 24.037], [6.595, 0.041, 13.543], [6.19, 4.723, 21.938], [3.629, 5.631, 12.286], [5.909, 1.418, 21.996], [6.164, 6.849, 19.964], [6.108, 10.168, 20.144], [8.572, 3.599, 16.631], [2.085, 2.405, 18.267], [0.847, 5.128, 16.362], [0.376, 9.712, 15.992], [8.668, 6.418, 19.619], [10.467, 8.279, 17.99], [5.33, 3.8, 11.487], [3.714, 2.656, 19.404], [4.84, 1.217, 20.495], [4.486, 1.037, 16.168], [5.281, 2.564, 17.112], [7.226, 4.147, 15.336], [0.765, 1.167, 21.774], [3.712, 10.195, 19.956], [6.111, 10.427, 16.186], [4.935, 5.329, 18.248], [6.598, 8.527, 16.17], [8.487, 1.212, 21.702], [1.167, 3.274, 19.794], [9.745, 8.349, 16.252], [8.298, 9.425, 15.377], [7.586, 9.914, 21.492], [7.75, 0.673, 14.904], [4.159, 2.119, 14.577], [9.754, 5.735, 13.656], [4.491, 1.381, 12.01], [6.18, 2.585, 19.885], [6.131, 6.401, 16.133], [5.406, 3.591, 18.49], [9.002, 9.98, 19.891], [10.009, 4.229, 15.157], [9.09, 9.109, 11.707], [10.475, 6.835, 15.392], [2.876, 0.891, 17.276], [7.261, 4.319, 18.1], [8.651, 4.755, 21.555]]}, "structure_after_r2SCAN": {"cell_angstrom": [10.5, 10.5, 31.0], "elements": "O Si Si O O Si Si O O Si O O O O O O Si Si O O O O O Si O O O O O Si O O Si Si Si O O O O O Si O Si O O Si O Si O O O O O O Si Si Si O Si O Si O O O O O Si Si Si O O O O O Hf O O O O O Hf O Hf O Hf O O O O Hf O O O O O Hf O Hf Hf O Hf O O Hf Hf O O O O Hf O O Hf O O Hf Hf O Hf Hf O Hf Hf O O O Hf O O O O Hf O Hf O O Hf Hf O O O O O O Sn Ti Sn O O O O O Ti Sn O O O O O O Ti O O Ti O Sn Ti O Sn O O O Ti O O Sn O O O O", "tags": "100010010110110111110011000011111010011100101100100110011100101100100111222212212121221211222221122221211212112212211212111111212112211222111111111111111111111111111111111111111111", "positions_angstrom": [[2.355, 3.678, 11.19], [0.858, 0.258, 6.825], [0.683, 7.931, 6.477], [0.767, 7.976, 8.107], [6.193, 5.256, 13.609], [5.648, 7.048, 6.732], [1.409, 3.101, 6.89], [6.142, 6.321, 11.227], [6.904, 7.275, 5.679], [3.934, 1.064, 13.156], [1.585, 1.334, 10.643], [8.52, 2.298, 8.352], [1.445, 1.328, 17.886], [4.924, 10.369, 13.768], [2.857, 6.079, 8.197], [0.185, 2.39, 12.566], [6.087, 9.32, 13.196], [7.315, 5.82, 14.611], [10.572, 4.821, 10.103], [0.053, 10.299, 12.477], [10.346, 3.455, 6.632], [1.143, 9.414, 5.943], [1.376, 5.438, 13.026], [9.152, 2.864, 12.325], [4.306, 6.373, 6.076], [8.108, 4.556, 7.131], [7.948, 8.412, 7.764], [8.141, 2.042, 5.879], [8.323, 2.08, 13.491], [7.612, 2.555, 9.646], [8.432, 6.83, 13.954], [2.192, 6.245, 10.679], [5.633, 7.776, 10.646], [8.178, 8.204, 6.143], [5.052, 2.353, 10.665], [1.36, 10.481, 8.348], [1.685, 6.778, 5.949], [2.348, 0.825, 13.116], [6.552, 8.884, 9.797], [8.613, 2.402, 10.891], [8.206, 0.493, 6.433], [6.148, 6.028, 7.88], [5.435, 5.16, 12.178], [6.993, 0.261, 7.528], [6.34, 8.388, 14.46], [1.048, 1.067, 12.166], [1.627, 2.932, 8.477], [8.802, 3.104, 6.956], [9.637, 7.033, 11.632], [5.395, 8.51, 7.461], [6.852, 3.969, 9.382], [9.037, 4.546, 12.25], [2.212, 8.577, 9.91], [9.749, 0.4, 6.947], [2.838, 5.842, 6.603], [2.286, 2.654, 9.924], [9.43, 5.682, 10.64], [4.401, 7.411, 9.733], [6.639, 9.308, 8.196], [1.596, 1.596, 6.257], [2.384, 5.163, 11.818], [2.412, 4.269, 6.317], [5.308, 8.623, 11.976], [6.339, 1.619, 9.976], [9.667, 7.594, 5.954], [8.064, 9.692, 5.438], [2.844, 7.087, 9.521], [0.899, 9.18, 9.198], [7.376, 5.182, 8.448], [8.281, 6.036, 9.525], [9.991, 9.424, 9.958], [3.89, 2.537, 9.552], [5.75, 6.645, 23.365], [5.42, 8.394, 25.176], [4.271, 10.145, 24.75], [8.229, 4.895, 25.13], [1.86, 4.821, 21.486], [10.673, 8.398, 25.174], [8.272, 10.148, 23.171], [3.812, 8.814, 16.764], [1.608, 1.395, 23.644], [2.812, 3.566, 16.532], [6.864, 4.894, 23.652], [9.955, 3.045, 19.51], [4.274, 3.144, 24.748], [2.977, 4.9, 25.126], [4.378, 4.99, 20.91], [8.277, 6.639, 23.169], [2.12, 9.81, 19.379], [8.426, 6.514, 21.117], [5.748, 3.145, 23.357], [5.746, 10.147, 23.366], [10.999, 6.648, 23.361], [2.975, 1.395, 25.116], [10.672, 4.9, 25.177], [5.878, 8.601, 19.902], [4.45, 8.422, 21.352], [9.528, 6.645, 24.754], [6.862, 1.397, 23.655], [10.67, 1.391, 25.172], [9.526, 3.146, 24.759], [4.411, 1.537, 21.286], [3.022, 3.149, 23.164], [11.049, 4.858, 19.754], [4.689, 7.109, 17.176], [8.278, 3.145, 23.172], [3.316, 6.178, 16.189], [10.998, 3.149, 23.368], [8.845, 7.711, 16.779], [3.278, 10.144, 21.051], [10.992, 10.145, 23.355], [8.231, 8.394, 25.122], [2.316, 9.922, 17.264], [3.022, 10.142, 23.163], [3.026, 6.644, 23.164], [8.424, 3.159, 21.046], [7.858, 6.371, 17.935], [5.417, 1.399, 25.176], [3.313, 6.674, 20.947], [4.274, 6.644, 24.752], [9.668, 8.248, 21.214], [3.372, 3.353, 21.083], [11.125, 8.302, 19.77], [10.92, 4.732, 17.528], [4.337, 7.324, 19.118], [6.45, 8.419, 17.547], [1.613, 4.899, 23.649], [1.76, 6.551, 19.592], [2.979, 8.397, 25.121], [9.253, 1.794, 16.112], [1.88, 8.426, 21.46], [9.526, 10.144, 24.752], [8.228, 1.399, 25.131], [11.03, 1.356, 19.819], [7.145, 8.457, 21.561], [5.419, 4.891, 25.171], [1.612, 8.398, 23.646], [6.86, 8.396, 23.652], [7.643, -0.669, 12.737], [7.231, 4.84, 21.524], [3.878, 5.442, 12.428], [7.001, 1.52, 21.593], [7.108, 6.948, 19.638], [7.156, 10.299, 19.747], [9.462, 3.715, 16.48], [2.92, 2.487, 17.872], [1.71, 5.181, 16.024], [1.219, 9.737, 15.585], [9.596, 6.465, 19.244], [11.33, 8.393, 17.642], [5.527, 3.652, 11.552], [4.609, 2.737, 18.905], [5.888, 1.303, 20.127], [5.228, 1.395, 15.705], [6.136, 2.888, 16.532], [8.347, 4.63, 15.045], [1.836, 1.284, 21.372], [4.737, 10.317, 19.573], [6.876, 10.764, 15.606], [5.816, 5.416, 18.004], [7.388, 8.623, 15.974], [9.534, 1.35, 21.305], [2.09, 3.272, 19.453], [10.558, 8.445, 15.993], [9.044, 9.57, 15.22], [8.627, 10.038, 21.117], [8.49, 0.816, 14.838], [4.317, 2.235, 14.196], [10.054, 5.644, 13.733], [4.473, 1.234, 11.668], [7.079, 2.711, 19.477], [6.714, 6.532, 15.962], [6.152, 3.672, 18.149], [10.035, 10.109, 19.528], [10.832, 4.119, 14.982], [9.236, 9.027, 11.726], [11.043, 6.795, 15.192], [3.771, 0.976, 16.93], [8.131, 4.389, 17.785], [9.704, 4.872, 21.238]]}, "run_times": ["melt and quench of 2 cells with the learned potential PET-MAD, 64 runs (180 atoms): 2,502 to 6,397 s each on 4 vCPUs (AMD EPYC, Intel Xeon).", "r²SCAN relaxation, 127 runs (180 atoms): 124 to 801 s each on 16 vCPUs (AMD EPYC, Intel Xeon).", "HSE06 single point, 4 runs (180 atoms): 538 to 1,555 s each on 16 vCPUs (AMD EPYC, Intel Xeon)."]}